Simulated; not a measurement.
{"formula": "K2LiTl3Cl6", "space_group": "C2/m", "property": "band gap", "method": {"name": "HSE06, without phonons or spin–orbit coupling, but for the values that name the coupling", "program": "dft", "known_error": "In our tests on ten halides of Tl or Pb, HSE06 without spin–orbit coupling missed the measured gap by 0.3 eV on average, either way."}, "notes": ["The change that spin–orbit coupling makes to the gap is from HSE06 made self-consistent with it.", "In our tests on five halides of Tl or Pb, HSE06's gap with the coupling was 0.4 to 1.0 eV narrower than the measured one.", "Coordinates of k are in the reciprocal axes of the conventional cell."], "values": {"band_gap_eV": 4.23, "gap_type": "indirect", "valence_top_at": "zone-boundary point k = (0, 0, 0.5)", "conduction_bottom_at": "zone-boundary point k = (0, 1, 0)", "least_direct_gap_eV": 4.45, "least_direct_gap_at": "zone-boundary point k = (0, 1, 0)", "band_gap_with_spin_orbit_eV": 4.04, "least_direct_gap_with_spin_orbit_eV": 4.26}, "structure": {"cell": {"a": 7.496, "b": 12.65, "c": 7.587, "beta": 108.63}, "sites": [["K", "4g", 0, 0.3369, 0], ["Li", "2a", 0, 0, 0], ["Tl", "2d", 0, 0.5, 0.5], ["Tl", "4h", 0, 0.1773, 0.5], ["Cl", "4i", 0.2245, 0, 0.7509], ["Cl", "8j", 0.2127, 0.1454, 0.2092]], "relaxed_in": "r²SCAN+rVV10", "starting_structure": "a calculated one from the Alexandria database"}, "ground_state": {"method": "r²SCAN+rVV10", "program": "dft", "energy_above_hull_meV_per_atom": 48, "band_gap_eV": 3.62, "band_gap_with_spin_orbit_eV": 3.42, "magnetic_order": "none"}, "run_times": {"this_property": ["HSE06 single point with band energies, 2 runs (12 atoms): 12 s (18 k-points, bands at 1 k-point) and 19 s (3×3×3 k-mesh, bands at 7 k-points) on 16 vCPUs (Intel Xeon).", "HSE06+SOC single point with band energies (12 atoms, 18 k-points, bands at 1 k-point): 80 s on 16 vCPUs (Intel Xeon).", "Together these used 30 vCPU-minutes."]}}